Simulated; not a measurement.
{"formula": "Sr4V2O4(Se2O5)(SeO3)4", "space_group": "Fdd2", "property": "relaxed structure and ground state", "method": {"name": "r²SCAN", "program": "dft", "in_general": "The crystal is relaxed with density functional theory in a plane-wave PAW code, using r²SCAN, a meta-GGA functional, with spin. DFT starts from a learned potential's guess (PET-MAD or PET-OMat) where that lies near the starting structure, and from the starting structure too where the guess goes far. A few collinear magnetic orders are tried wherever a moment survives, and the relaxation keeps the starting symmetry unless such an order lowers it. All this is at 0 K, for perfectly ordered crystals, without zero-point energy, spin–orbit coupling, a Hubbard U or long-range dispersion forces."}, "values": {"volume_Å3_per_atom": 15.04, "density_g_per_cm3": 4.22, "formation_energy_eV_per_atom": -1.922, "cohesive_energy_eV_per_atom": 4.69, "band_gap_eV": 3.0, "least_direct_gap_eV": 3.0, "magnetic_order": "none"}, "structure": {"cell": {"a": 12.15, "b": 25.342, "c": 12.896}, "sites": [["Sr", "16b", 0.1076, 0.2142, 0], ["Sr", "16b", 0.1209, 0.3775, 0.9769], ["V", "16b", 0.1072, 0.1303, 0.2554], ["Se", "16b", 0.0992, 0.0617, 0.9579], ["Se", "16b", 0.1082, 0.4497, 0.7235], ["Se", "16b", 0.1233, 0.0235, 0.507], ["O", "8a", 0, 0, 0.44], ["O", "16b", 0.0156, 0.4236, 0.5312], ["O", "16b", 0.0339, 0.4056, 0.7978], ["O", "16b", 0.0388, 0.2131, 0.5551], ["O", "16b", 0.0474, 0.0524, 0.8367], ["O", "16b", 0.0585, 0.165, 0.1596], ["O", "16b", 0.0696, 0.0504, 0.6146], ["O", "16b", 0.0703, 0.1546, 0.3978], ["O", "16b", 0.0768, 0.2166, 0.802], ["O", "16b", 0.0808, 0.3279, 0.46], ["O", "16b", 0.0871, 0.3706, 0.1891]], "relaxed_in": "r²SCAN", "starting_structure": "a measured one from the Crystallography Open Database", "before_relaxation": {"space_group": "Fdd2", "cell": {"a": 12.158, "b": 25.161, "c": 12.859}, "sites": [["Sr", "16b", 0.1094, 0.2143, 0], ["Sr", "16b", 0.1212, 0.3794, 0.9769], ["V", "16b", 0.1055, 0.1305, 0.2555], ["Se", "16b", 0.098, 0.061, 0.9578], ["Se", "16b", 0.1099, 0.4502, 0.7235], ["Se", "16b", 0.1206, 0.0255, 0.5062], ["O", "8a", 0, 0, 0.4412], ["O", "16b", 0.0166, 0.4251, 0.53], ["O", "16b", 0.0352, 0.4066, 0.7971], ["O", "16b", 0.0388, 0.2139, 0.5562], ["O", "16b", 0.0476, 0.0522, 0.8357], ["O", "16b", 0.0553, 0.1654, 0.1604], ["O", "16b", 0.0653, 0.0527, 0.6126], ["O", "16b", 0.0691, 0.1548, 0.3994], ["O", "16b", 0.0763, 0.2198, 0.8026], ["O", "16b", 0.0809, 0.3288, 0.4579], ["O", "16b", 0.0894, 0.3703, 0.1901]]}}, "measured": ["Measured at an unlisted temperature: a = 12.158 Å, b = 25.161 Å and c = 12.859 Å (Yeon et al., Inorganic Chemistry, 2011; COD 4327890). The relaxed volume is 0.9% larger. In the measured cell, the relaxed fractional coordinates put every atom within 0.09 Å of its measured place."], "notes_on_the_results": {"notes": ["Relaxed Sr₄V₂O₄(Se₂O₅)(SeO₃)₄: space group Fdd2, 66 atoms in the primitive cell, 15.04 Å³ per atom, 4.22 g/cm³", "Neighbours: Sr1 has 9 O at 2.48 to 3.13 Å. Sr2 has 8 O (7 at 2.54 to 2.77 and 1 at 3.17 Å) [1 more O at 3.29 Å]. V has 5 O (2 at 1.63 to 1.64 and 3 at 1.92 to 2.02 Å, the nearest two 110° apart). Se1, Se2 and Se3 have 3 O at 1.67 to 1.83 Å [SeO₃ trigonal pyramid]. O1 has 2 Se at 1.83 Å (124° apart). O2 has 1 Se at 1.72 Å and 1 V at 1.92 Å (Se–O–V 133°). O3 and O8 have 1 Se at 1.73 to 1.74 Å, 1 V at 1.99 to 2.02 Å (Se–O–V 126 to 128°) and 1 Sr at 2.64 to 2.66 Å. O4 has 1 Se at 1.67 Å and 2 Sr at 2.66 and 3.17 Å. O5 and O11 have 1 Se at 1.70 Å and 3 Sr at 2.57 to 2.77 Å. O6 and O10 have 1 V at 1.63 to 1.64 Å and 1 Sr at 2.48 to 2.58 Å. O7 has 1 Se at 1.68 Å and 3 Sr (1 at 2.54, 1 at 2.93 and 1 at 3.13 Å). O9 has 1 Se at 1.67 Å and 2 Sr at 2.54 and 2.58 Å. The shortest Sr–Se distance is 3.43 Å, Sr–V 3.87 Å and Sr–Sr 3.91 Å.", "DFT ends in this structure both from the starting structure and from a learned potential's guess.", "Formation energy: −1.922 eV per atom, from fcc Sr (space group Fm-3m, ferromagnetic in r²SCAN, unlike the real metal; the moments lower it by about 8 meV per atom), bcc V (space group Im-3m), trigonal Se (space group P3_121) and O₂ molecules.", "Magnetism: no moments survive from a start with parallel spins.", "Band gap (r²SCAN): 3.00 eV, direct, at Γ. The conduction bands are as low at the zone-boundary point k = (0.5, 0.5, 0.5), to within 0.01 eV. Here k is in the reciprocal axes of the conventional cell."]}, "run_times": {"this_calculation": ["The learned potential PET-OMat, first guess at the structure, which DFT may not use (66 atoms): 19 s on 4 vCPUs (AMD EPYC).", "r²SCAN single point, 3 runs (66 atoms): from 36 s (45 k-points) to 54 s (9 k-points, spin-polarised) on 16 vCPUs, summing to 2.4 min.", "r²SCAN relaxation, 2 runs (66 atoms, 9 k-points, 8 steps): 51 to 55 s each on 16 vCPUs (Intel Xeon).", "r²SCAN single point with band energies, 2 runs (66 atoms, 9 k-points): 48 s (bands at 26 k-points) and 63 s (bands at 42 k-points) on 16 vCPUs (AMD EPYC).", "Together these used 98 vCPU-minutes."]}}